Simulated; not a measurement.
{"formula": "SrIn2O4", "space_group": "Fd-3m", "property": "large polarons", "method": {"name": "r²SCAN, by Fröhlich's model and Feynman's solution of it, from the band masses, the Born charges and the vibrations at Γ", "program": "dft", "known_error": "In our tests on six simple semiconductors and halides, the electrons' coupling lay within 20% of the value that follows from measurements in five (listed by Devreese, arXiv:cond-mat/0004497) and was half of it in CuCl (whose measured phonon we took from memory), and holes, edges of d or f bands and compounds of Pb, Bi or Po weren't tested."}, "notes": ["Spin–orbit coupling is left out. Where an edge is made of the levels of In, other than s levels, it can change that carrier's mass severalfold, and the other values change with the mass.", "Masses are in electron masses, at the polar phonons' energy from each band edge, and α is the Fröhlich coupling. The model leaves out short-range forces, which can trap a carrier whatever its α.", "The remaining notes are on the crystal's structure and ground state.", "The gap of an oxide of Zn, Cd, In or tetravalent Sn in r²SCAN is often half the real one."], "values": {"electron_frohlich_coupling": 1.29, "electron_polaron_binding_meV": 84, "electron_polaron_mass_m_e": 0.39, "hole_frohlich_coupling": null, "hole_polaron_binding_meV": null, "hole_polaron_mass_m_e": null, "mean_longitudinal_polar_phonon_meV": 64}, "structure": {"origin_choice": 2, "cell": {"a": 9.471}, "sites": [["Sr", "8a", 0.125, 0.125, 0.125], ["In", "16d", 0.5, 0.5, 0.5], ["O", "32e", 0.2681, 0.2681, 0.2681]], "relaxed_in": "r²SCAN", "starting_structure": "a calculated one from the Alexandria database"}, "ground_state": {"method": "r²SCAN", "program": "dft", "energy_above_hull_meV_per_atom": 60, "magnetic_order": "none"}, "notes_on_the_results": {"notes": ["ε∞ is 3.79 and ε₀ is 9.51, and 1/ε∞ − 1/ε₀, as a mean over directions, is 0.159. The longitudinal polar modes that screen most lie between 54 and 70 meV.", "Electrons, at Γ: the conductivity mass is 0.31, and α uses ⟨√m⟩² = 0.31. Summed over the polar modes, α is 1.29, and with a mean phonon of 64 meV the length √(ħ/2mω) is 13.9 Å. The polaron is bound by 84.1 meV, and its mass is 0.39.", "Holes, at L: the conductivity mass is 3.1, and α uses ⟨√m⟩² = 3.3, over 2 bands. Summed over the polar modes, α is 4.25, and with a mean phonon of 64 meV the length √(ħ/2mω) is 4.2 Å. The polaron is bound by 288 meV, and its mass is 9.6. The bands' mixing, which is left out, would make the polaron heavier. By direction and band, the masses run from about 0.95 to 10 or more, so one mass stands for them only roughly. So heavy a carrier, with so short a length, may really be a small polaron, which this model doesn't describe. None of these numbers for the holes counts as a value, since in r²SCAN another valley at Γ, or a flat stretch of the band, lies within 0.05 eV of their edge, and the model leaves that out.", "The remaining notes are on the crystal's structure and ground state.", "The crystal lies 60 meV per atom above another structure of this formula, a measured one (COD 2002261) in space group Pnma."]}, "run_times": {"this_property": ["r²SCAN DFPT Γ-point phonons, permittivity and Born charges with their ground state (14 atoms, 4×4×4 k-mesh, further k-points of its own for the field's response): 34 s on 16 vCPUs (AMD EPYC).", "r²SCAN single point with band energies, 5 runs (14 atoms, 4×4×4 k-mesh): from 6 s (bands at 5 k-points) to 14 s (bands at 42 k-points) on 4 vCPUs (AMD EPYC), summing to 46 s.", "Together these used 12 vCPU-minutes."]}}